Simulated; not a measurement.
{"formula": "NaFeGe2O6", "space_group": "C2/c", "property": "magnetic ground state among collinear orders", "method": {"name": "r²SCAN+U (U = 2.5 eV on Fe)", "program": "dft", "known_error": "On oxides and halides with a U in our tests, it told rightly whether a magnet has a net moment or is an antiferromagnet in 158 of 184, missed measured ordered moments by 0.3 μB on average, and gave an order to 10 of 11 that really have none. Its competing phases and elements may have used one too. Put on one zero, their energies agreed within 0.13 meV per atom in nine of ten, but about one magnetic run in fifty ended in another state."}, "notes": ["The moments are spins alone, and a site's is that within a sphere whose radius is about 0.4 of its atom's shortest bond.", "A label such as O3 counts that element's sites, in the structure's order.", "In our tests on oxides, the gap in r²SCAN with a U missed measured ones by 0.5 eV on average, and was about as often too wide as too narrow."], "caution": "Some of these results are doubtful; see the notes after them.", "structure": {"cell": {"a": 10.042, "b": 8.911, "c": 5.522, "beta": 107.65}, "sites": [["Na", "4e", 0, 0.1994, 0.25], ["Fe", "4e", 0, 0.5969, 0.25], ["Ge", "8f", 0.2121, 0.0938, 0.7698], ["O", "8f", 0.1053, 0.4187, 0.1308], ["O", "8f", 0.1382, 0.0078, 0.985], ["O", "8f", 0.1426, 0.2713, 0.6973]], "relaxed_in": "r²SCAN+U (U = 2.5 eV on Fe)", "starting_structure": "a calculated one from the Materials Project"}, "values": {"magnetic_order": "antiferromagnetic", "kind_of_order_is_decided_in_this_method": true, "net_moment_μB_per_formula_unit": 0.0, "site_moments_μB": {"Fe": [3.98, -3.98], "O3": [0.11, -0.11]}, "list_of_orders": [{"order": "the ground state's order (spins opposed in all of the Fe–Fe pairs at 3.25 Å and none at 5.66 Å)", "energy_meV_per_magnetic_atom": -16.6}, {"order": "spins opposed in all of the Fe–Fe pairs at 3.25 Å and all at 5.66 Å", "energy_meV_per_magnetic_atom": -16.2}, {"order": "spins opposed in all of the Fe–Fe pairs at 3.25 Å and half at 5.66 Å", "energy_meV_per_magnetic_atom": -16.2}, {"order": "spins opposed in half of the Fe–Fe pairs at 3.25 Å and half at 5.66 Å", "energy_meV_per_magnetic_atom": -14.0}, {"order": "parallel spins", "energy_meV_per_magnetic_atom": 0}]}, "measured": ["The measured magnetic order is antiferromagnetic, down to about 2 K, from the magnetic susceptibility, on a single crystal, in an incommensurate cycloid, by earlier neutron diffraction (Ackermann et al., arXiv:1408.6772, 2014).", "The measured ordered moment of its Fe atoms is 4.09 μB, at 2.5 K, by neutron diffraction (quoted by Whangbo et al., arXiv:2601.08702, 2026).", "A real order can be non-collinear, or repeat over a longer distance than any of the few arrangements that are calculated.", "An ordered moment that is measured by neutrons includes the orbital part, and in an antiferromagnet is lowered by zero-point fluctuations of the spins, while a calculated one is the spin within a sphere."], "ground_state": {"method": "r²SCAN+U", "program": "dft", "energy_above_hull_meV_per_atom": 0}, "notes_on_the_results": {"notes": ["By their coarse meshes of k-points, the list's energies can be several meV off.", "Spins are opposed in all of the Fe–Fe pairs at 3.26 Å. The spins form alternating (1 0 −1) layers, 2.7 Å apart.", "This is the lowest state found from 11 collinear starts. The list's distances and energies, per Fe, are from rougher runs with fewer k-points, on the structure relaxed from parallel spins. With the two compared states relaxed and with the full k-points, this state lies 17.8 meV per Fe below parallel spins. The list leaves out further states, from −13.5 up."]}}